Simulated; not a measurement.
{"series": "Ru(cymene)(tmm)* + O* → Ru(cyclo[C(CH(CH3)2)CHCHC(CH2)CHCH])(tmm)* + OH* (tmm is trimethylenemethane, C4H6) (cymene is p-cymene, C10H14) on Ru(0001)", "what_changes": "the layer that covers the face", "about": "These values are gathered from the members' own records, and the series may have further members that aren't given here. A pair of members is compared in the methods that have both. The methods disagree on it if two put it in opposite orders, each by more than any stated margin, and it's otherwise too close to tell if one is within that margin. Signs are counted likewise. A percentage is null where the mean size is within the margin. Agreement between methods doesn't show that they're right.", "quantities": [{"quantity": "the top above the reactants, in eV", "methods_and_checks": ["Plane-wave PAW DFT. rev-vdW-DF2 made the structures and vibrations, from starts that learned potentials proposed, and r²SCAN+rVV10, optB88-vdW and RPBE are single points on those structures. optB88-vdW is close kin to rev-vdW-DF2, so their agreement shows little. RPBE has no dispersion, so it binds large fragments too weakly, to the slab and to each other. A star marks what is adsorbed. Energies are electronic, with no zero-point energy unless they say so. PET-MAD ran with D3 dispersion. A covered cell keeps its whole layer, and no barrier to getting through that is counted. Against 15 barriers of small molecules on Ru, Rh, Ir and NiAl, derived from measurements (three are those of functionals that match molecular beams, one of them RPBE), the mean absolute error was 0.41 eV (46% of the mean size) in rev-vdW-DF2, 0.50 (55%) in r²SCAN+rVV10, 0.35 (39%) in optB88-vdW and 0.16 (18%) in RPBE. On average rev-vdW-DF2 put the 7 from the gas 0.56 eV (77%) too low, the 5 splittings on the surface 0.29 eV (31%) too low and the 3 recombinations 0.28 eV (22%) too high. In rev-vdW-DF2, 29 differences between them of over 0.2 eV (0.87 on average) were 58% off, and 86% had the right sign. So rev-vdW-DF2 missed our pass mark (0.2 eV and 25%, with differences under 50% off and 85% right in sign). RPBE met it. Trends between faces are barely tested. No measured case had a halogen, a precursor or a large ligand, or was on Mo or a silicide. That check is of clean faces. Among spectators only two values were checked, water's binding among O on Ru and CO's barrier to burning among O on Rh (with 0.44 of a layer, against the measured 0.5), and the mean absolute error was 0.18 eV (20% of the mean size) in rev-vdW-DF2, 0.33 (37%) in r²SCAN+rVV10, 0.18 (21%) in optB88-vdW and 0.27 (30%) in RPBE. These are too few for a pass."], "members": [{"member": "none", "rev-vdW-DF2": 1.41, "r²SCAN+rVV10": 1.49, "optB88-vdW": 1.49, "RPBE": 1.47}, {"member": "O*, 8 in the cell, or 5.0 a nm²", "rev-vdW-DF2": 1.23, "r²SCAN+rVV10": 1.28, "optB88-vdW": 1.36, "RPBE": 1.19}, {"member": "O*, 12 in the cell, or 7.5 a nm²", "rev-vdW-DF2": 1.49, "r²SCAN+rVV10": 1.47, "optB88-vdW": 1.54, "RPBE": 1.65}], "agreement": {"margin": 0.05, "all methods but RPBE": {"on_each_member's_sign": {"agree": 3, "disagree": 0}, "on_each_pair's_order": {"agree": 2, "disagree": 0, "too_close_to_tell": 1}}, "all methods": {"on_each_member's_sign": {"agree": 3, "disagree": 0}, "on_each_pair's_order": {"agree": 2, "disagree": 0, "too_close_to_tell": 1}}, "r²SCAN+rVV10 against rev-vdW-DF2": {"on_each_member's_sign": {"agree": 3, "disagree": 0}, "on_each_pair's_order": {"agree": 2, "disagree": 0, "too_close_to_tell": 1}, "mean_difference": 0.0367, "mean_absolute_difference_as_percent_of_the_mean_size": 3.6, "mean_absolute_difference_in_changes_between_members_as_percent_of_their_mean_size": 38.5}, "optB88-vdW against rev-vdW-DF2": {"on_each_member's_sign": {"agree": 3, "disagree": 0}, "on_each_pair's_order": {"agree": 2, "disagree": 0, "too_close_to_tell": 1}, "mean_difference": 0.0867, "mean_absolute_difference_as_percent_of_the_mean_size": 6.3, "mean_absolute_difference_in_changes_between_members_as_percent_of_their_mean_size": 30.8}, "RPBE against rev-vdW-DF2": {"on_each_member's_sign": {"agree": 3, "disagree": 0}, "on_each_pair's_order": {"agree": 3, "disagree": 0}, "mean_difference": 0.06, "mean_absolute_difference_as_percent_of_the_mean_size": 6.3, "mean_absolute_difference_in_changes_between_members_as_percent_of_their_mean_size": 76.9}}}]}